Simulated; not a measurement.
{"formula": "CsTlCl2", "space_group": "R-3m", "property": "band gap", "method": {"name": "HSE06, without phonons or spin–orbit coupling, but for the values that name the coupling", "program": "dft", "known_error": "In our tests on ten halides of Tl or Pb, HSE06 without spin–orbit coupling missed the measured gap by 0.3 eV on average, either way."}, "notes": ["HSE06's band edges were sought on its k-mesh, at points where the ground state's bands lie at or near their edges, and where its own levels pointed to a narrower gap. So a place that symmetry doesn't fix is usually taken from those bands, and is only rough.", "The change that spin–orbit coupling makes to the gap is from HSE06 made self-consistent with it.", "In our tests on five halides of Tl or Pb, HSE06's gap with the coupling was 0.4 to 1.0 eV narrower than the measured one.", "Coordinates of k are in the reciprocal axes of the conventional cell."], "values": {"band_gap_eV": 4.43, "gap_type": "indirect", "valence_top_at": "near k = (0.26, 0.26, 1.5)", "conduction_bottom_at": "zone-boundary point k = (0, 0, 1.5)", "least_direct_gap_eV": 4.7, "least_direct_gap_at": "zone-boundary point k = (0, 0, 1.5)", "band_gap_with_spin_orbit_eV": 4.24, "least_direct_gap_with_spin_orbit_eV": 4.51}, "structure": {"cell": {"a": 4.705, "c": 22.835}, "sites": [["Cs", "3a", 0, 0, 0], ["Tl", "3b", 0, 0, 0.5], ["Cl", "6c", 0, 0, 0.2425]], "relaxed_in": "r²SCAN+rVV10", "starting_structure": "a calculated one from the Alexandria database"}, "ground_state": {"method": "r²SCAN+rVV10", "program": "dft", "energy_above_hull_meV_per_atom": 47, "band_gap_eV": 3.78, "band_gap_with_spin_orbit_eV": 3.59, "magnetic_order": "none"}, "run_times": {"this_property": ["HSE06 single point with band energies, 2 runs (4 atoms): 5 s (32 k-points, bands at 1 k-point) and 11 s (36 k-points, bands at 3 k-points) on 16 vCPUs (Intel Xeon).", "HSE06+SOC single point with band energies (4 atoms, 36 k-points, bands at 3 k-points): 41 s on 16 vCPUs (Intel Xeon).", "Together these used 15 vCPU-minutes."]}}